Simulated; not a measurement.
{"formula": "Ti2VSn", "space_group": "P4/mmm", "property": "magnetic moments under pressure", "method": {"name": "r²SCAN, from cells of slightly less and more volume with the shape and atoms relaxed, at 0 K", "program": "dft", "known_error": "In our tests of r²SCAN on three strongly magnetic metals, the net moment's fall with pressure was within 12% of the measured one in two of them, but three times too small in YFe₂, and in 29 crystals whose d ln m/d ln V was 1 or more, another meta-GGA found no magnetic order in half, and typically differed by a factor of two in the rest."}, "notes": ["The values leave out spin–orbit coupling.", "The remaining notes are on the crystal's structure and ground state.", "r²SCAN can give a metal moments that are too large, or that the real one lacks, and can choose the wrong order."], "values": {"log_moment_slope_with_log_volume": 3.16, "hydrostatic_bulk_modulus_GPa": 110}, "structure": {"cell": {"a": 3.4, "c": 5.979}, "sites": [["Ti", "2g", 0, 0, 0.2257], ["V", "1c", 0.5, 0.5, 0], ["Sn", "1d", 0.5, 0.5, 0.5]], "relaxed_in": "r²SCAN", "starting_structure": "a calculated one from the Alexandria database"}, "ground_state": {"method": "r²SCAN", "program": "dft", "energy_above_hull_meV_per_atom": 81, "magnetic_order": "antiferromagnetic"}, "notes_on_the_results": {"notes": ["With 2% less and more volume (steps of 0.02 in ln V), and the shape and atoms relaxed, in the same magnetic order, the pressure changes by +2.30 and −2.11 GPa, which is a bulk modulus of 110 GPa. Each 1% of volume changes a by 0.41% and c by 0.19%.", "The integral of the spin density's size, which is 0.75 μB per atom, changes by −6.42% when squeezed and by +6.21% when stretched, so d ln m/d ln V is 3.16."]}, "run_times": {"this_property": ["r²SCAN relaxation in a fixed cell, 7 runs (8 atoms, 600 k-points, spin-polarised): from 6 s to 22 s (both of those: 1 step) on 16 vCPUs, summing to 1.8 min."]}}